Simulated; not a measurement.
{"formula": "Cs2NaFeCl6", "space_group": "Fm-3m", "property": "relaxed structure and ground state", "method": {"name": "rev-vdW-DF2", "program": "VASP 6.6.1", "in_general": "The crystal is relaxed with density functional theory in VASP, a plane-wave PAW code, using rev-vdW-DF2, a nonlocal van der Waals functional, with spin. DFT starts from a learned potential's guess (PET-MAD or PET-OMat) where that lies near the starting structure, and from the starting structure too where the guess goes far. A few collinear magnetic orders are tried wherever a moment survives, and the relaxation keeps the starting symmetry unless such an order lowers it. All this is at 0 K, for perfectly ordered crystals, without zero-point energy, spin–orbit coupling or a Hubbard U. VASP gives the energies, forces and stresses, and our own optimiser moves the atoms and the cell, with the stress corrected for the finite cutoff.", "caveats": ["This functional's exchange is a GGA's, which makes a magnetic insulator's gap far too narrow, or closes it. In our test rev-vdW-DF2 gave NiCl₂ 1.0 eV, where HSE06 gave 4.2."]}, "notes": ["This functional's exchange is a GGA's, which makes a magnetic insulator's gap far too narrow, or closes it. In our test rev-vdW-DF2 gave NiCl₂ 1.0 eV, where HSE06 gave 4.2."], "values": {"volume_Å3_per_atom": 27.34, "density_g_per_cm3": 3.39, "formation_energy_eV_per_atom": -1.691, "band_gap_eV": 0.75, "least_direct_gap_eV": 0.75, "magnetic_order": "antiferromagnetic", "net_spin_moment_μB_per_formula_unit": 0.0, "largest_atomic_spin_moment_μB": 3.83}, "structure": {"cell": {"a": 10.302}, "sites": [["Cs", "8c", 0.25, 0.25, 0.25], ["Na", "4a", 0, 0, 0], ["Fe", "4b", 0.5, 0.5, 0.5], ["Cl", "24e", 0.2668, 0, 0]], "relaxed_in": "rev-vdW-DF2", "starting_structure": "a measured one from the Crystallography Open Database", "before_relaxation": {"space_group": "Fm-3m", "cell": {"a": 10.34}, "sites": [["Cs", "8c", 0.25, 0.25, 0.25], ["Na", "4a", 0, 0, 0], ["Fe", "4b", 0.5, 0.5, 0.5], ["Cl", "24e", 0.2696, 0, 0]]}}, "measured": ["Measured at 300 K: a = 10.340 Å (Wei et al., Journal of Materials Chemistry C, 2017; COD 7236989). The relaxed volume is 1.1% smaller. In the measured cell, the relaxed fractional coordinates put every atom within 0.03 Å of its measured place."], "notes_on_the_results": {"notes": ["Relaxed Cs₂NaFeCl₆: space group Fm-3m, 10 atoms in the primitive cell, 27.34 Å³ per atom, 3.39 g/cm³", "Neighbours: Cs has 12 Cl at 3.65 Å [CsCl₁₂ cuboctahedron]. Na has 6 Cl at 2.75 Å [NaCl₆ octahedron]. Fe has 6 Cl at 2.40 Å [FeCl₆ octahedron]. Cl has 1 Fe at 2.40 Å, 1 Na at 2.75 Å and 4 Cs at 3.65 Å.", "Formation energy: −1.691 eV per atom, from bcc Cs (space group Im-3m), bcc Na (space group Im-3m), ferromagnetic bcc Fe (space group Im-3m) and Cl₂ molecules.", "Magnetism: antiferromagnetic, with no net moment. Spins are opposed in 2/3 of the Fe–Fe pairs at 7.28 Å and in none at 10.30 Å. The spins form alternating (100) layers, 5.2 Å apart. The moments within atomic spheres, whose radii are about 0.4 of each atom's shortest bond and so grow with it, are Fe ±3.83, Cl ±0.12 μB.", "This is the lowest state found from four collinear starts. On the structure relaxed from parallel spins, rougher runs with fewer k-points give the states these energies in meV per Fe, by the share of Fe–Fe pairs that are opposed: this order (2/3 at 7.28 Å), −11.2; half at 7.28 Å, −8.4; parallel, 0; no moments, +1252. With the full k-points, and relaxed only where that promised a gain, this state lies 11.0 meV per Fe below parallel spins. This order promised next to none, so its structure is the one to which the parallel start relaxed. In the list, the state at +1252 is a metal.", "Band gap (rev-vdW-DF2): 0.75 eV, direct. That is in the zone of the magnetic cell, which is twice as large as the crystal's primitive cell and folds its bands."]}, "run_times": {"this_calculation": ["VASP, rev-vdW-DF2 single point, 5 runs (10 atoms): from 27 s (16 k-points, spin-polarised, light settings) to 62 s (4×4×4 k-mesh, spin-polarised) on 16 vCPUs, summing to 3.7 min.", "VASP, rev-vdW-DF2 single point, 3 runs (20 atoms, 32 k-points, spin-polarised): from 1.8 min (light settings) to 2.7 min on 32 vCPUs, summing to 6.4 min.", "The learned potential PET-OMat, finite-difference Hessian to precondition DFT's relaxation (10 atoms): 12 s on 4 vCPUs (AMD EPYC).", "VASP, rev-vdW-DF2 relaxation (10 atoms, 4×4×4 k-mesh, spin-polarised, 4 steps): 4.6 min on 16 vCPUs (Intel Xeon).", "VASP, rev-vdW-DF2 single point with band energies (20 atoms, 32 k-points, bands at 61 k-points, spin-polarised): 9.4 min on 32 vCPUs (Intel Xeon).", "Together these used 11 vCPU-hours."]}}